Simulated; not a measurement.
{"formula": "AgNbO3", "space_group": "Pbcm", "property": "relaxed structure and ground state", "method": {"name": "r²SCAN+D3", "program": "dft", "in_general": "The crystal is relaxed with density functional theory in a plane-wave PAW code, using r²SCAN+D3, with spin. That is r²SCAN, a meta-GGA functional, with the D3(BJ) correction for dispersion forces. DFT starts from a learned potential's guess (PET-MAD or PET-OMat) where that lies near the starting structure, and from the starting structure too where the guess goes far. A few collinear magnetic orders are tried wherever a moment survives, and the relaxation keeps the starting symmetry unless such an order lowers it. All this is at 0 K, for perfectly ordered crystals, without zero-point energy, spin–orbit coupling or a Hubbard U. D3 adds an attraction between pairs of atoms, whose strength goes by their elements and their numbers of neighbours. It is used with Becke–Johnson damping and without its three-body term. D4 has one, but its pair terms differ too, since they depend on charges and have other fitted numbers. In the binding between layers, chains or molecules, that difference outweighed the triples in about half of 38 crystals that we compared. For some elements the pairs' strength can change abruptly with the number of neighbours, which put steps of up to 75 meV per atom in the energies of their measured crystals as we scaled the cells. Such steps turned up with Cr, Mn, Fe, Co, Ni, Ge, Mo, Tc, Ru, Pd, In, Sn, W, Re, Tl and Pb, though seldom with some of them."}, "structure": {"cell": {"a": 5.548, "b": 5.611, "c": 15.544}, "sites": [["Ag", "4c", 0.2421, 0.25, 0], ["Ag", "4d", 0.2383, 0.221, 0.25], ["Nb", "8e", 0.2562, 0.7197, 0.125], ["O", "4c", 0.8105, 0.25, 0], ["O", "4d", 0.3078, 0.7715, 0.25], ["O", "8e", 0.0412, 0.0348, 0.6403], ["O", "8e", 0.4599, 0.0414, 0.1097]], "relaxed_in": "r²SCAN+D3", "starting_structure": "a measured one from the Crystallography Open Database", "before_relaxation": {"space_group": "Pbcm", "cell": {"a": 5.546, "b": 5.603, "c": 15.636}, "sites": [["Ag", "4c", 0.2445, 0.25, 0], ["Ag", "4d", 0.2423, 0.2274, 0.25], ["Nb", "8e", 0.2548, 0.7234, 0.125], ["O", "4c", 0.8043, 0.25, 0], ["O", "4d", 0.3022, 0.7664, 0.25], ["O", "8e", 0.0334, 0.0273, 0.6387], ["O", "8e", 0.4662, 0.0364, 0.1113]]}}, "values": {"volume_Å3_per_atom": 12.1, "density_g_per_cm3": 6.83, "formation_energy_eV_per_atom": -2.085, "band_gap_eV": 2.02, "least_direct_gap_eV": 2.06, "magnetic_order": "none"}, "measured": ["Measured at 292 K: a = 5.546 Å, b = 5.603 Å and c = 15.636 Å (Fábry et al., Acta Crystallographica C, 2000; COD 1100916). The relaxed volume is 0.4% smaller. In the measured cell, the relaxed fractional coordinates put every atom within 0.07 Å of its measured place."], "notes_on_the_results": {"notes": ["Relaxed AgNbO₃: space group Pbcm, 40 atoms in the primitive cell, 12.10 Å³ per atom, 6.83 g/cm³", "Neighbours: Ag1 has 9 O (3 at 2.39 to 2.40 and 6 at 2.73 to 2.88 Å) [3 more O at 3.13 to 3.15 Å]. Ag2 has 8 O at 2.45 to 2.72 Å [2 more O at 3.04 to 3.11 Å]. Nb has 6 O at 1.88 to 2.16 Å [NbO₆ octahedron, uneven bonds, angles 83 to 98°]. O1 has 2 Nb at 1.99 Å (158° apart) and 3 Ag (1 at 2.39 and 2 at 2.82 Å). O2 has 2 Nb at 1.98 Å (156° apart) and 2 Ag at 2.53 and 2.55 Å. O3 has 2 Nb at 1.88 and 2.16 Å (163° apart) and 3 Ag (1 at 2.45, 1 at 2.72 and 1 at 2.73 Å). O4 has 2 Nb at 1.88 and 2.14 Å (151° apart) and 3 Ag (1 at 2.40, 1 at 2.70 and 1 at 2.88 Å). The shortest Ag–Nb distance is 3.28 Å, Ag–Ag 3.86 Å and Nb–Nb 3.89 Å.", "Formation energy: −2.085 eV per atom, from fcc Ag (space group Fm-3m), bcc Nb (space group Im-3m) and O₂ molecules.", "Magnetism: no moments survive from a start with parallel spins.", "Band gap (r²SCAN+D3): 2.02 eV, indirect, from a point near k = (0.45, 0.15, 0) to a point near k = (0.5, 0.48, 0). The least direct gap is 2.06 eV, at a point near k = (0.5, 0.47, 0). Here k is in the reciprocal axes of the conventional cell."]}, "run_times": {"this_calculation": ["The learned potential PET-MAD, first guess at the structure, which DFT may not use (40 atoms): 9 s on 4 vCPUs (AMD EPYC).", "r²SCAN+D3 single point (40 atoms, 18 k-points, spin-polarised): 28 s on 4 vCPUs (AMD EPYC).", "r²SCAN+D3 single point (40 atoms, 100 k-points): 12 s on 16 vCPUs (AMD EPYC).", "r²SCAN+D3 relaxation (40 atoms, 18 k-points, 7 steps): 13 s on 16 vCPUs (AMD EPYC).", "r²SCAN+D3 single point with band energies, 4 runs (40 atoms, 18 k-points): from 9 s (bands at 17 k-points) to 14 s (bands at 49 k-points) on 16 vCPUs (AMD EPYC), summing to 47 s.", "r²SCAN+D3 single point with band energies (40 atoms, 18 k-points, bands at 5 k-points): 24 s on 4 vCPUs (AMD EPYC).", "s-dftd3, D3 dispersion energies at several volumes (40 atoms): 1 s on 4 vCPUs (AMD EPYC).", "Together these used 23 vCPU-minutes."]}}